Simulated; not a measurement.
{"formula": "RbTaO3", "space_group": "C2/m", "property": "point defect", "of": {"defect": "interstitial O"}, "method": {"name": "HSE06 supercell at one k-point, with the atoms held where r²SCAN left them after a search in PBEsol, and corrected for its size", "program": "VASP 6.6.1, with our DFT code for the band gap and the permittivities, and pydefect 0.10.1 for the correction"}, "notes": ["Charges from +2 to −2 were calculated, in a supercell of 60 atoms whose images lie 9.6 Å apart. There, at one mean-value k-point, away from Γ, VASP relaxed 18 defect structures with PBEsol, and then, with r²SCAN, the best at each charge that the defect held. A relaxation stops, often at its first step in the second functional, once it is predicted to gain under 4 meV more in the first or 8 meV in the second, and that gain is counted. One that runs out of steps may have up to 50 meV left. The size correction (after Kumagai and Oba) uses a static permittivity of 8 to 22 by axis.", "Each charge's spin was chosen at a k-point that splits degenerate levels, and in PBEsol unless another came close there, so a higher one may be the true one. Only its likeliest places were calculated, so a lower one may have been missed. Only the nearest neighbours are listed, so longer bonds may be left out.", "The remaining notes are on the crystal's structure and ground state.", "In a wide-gap oxide of Ti, V, Nb, Ta, Mo or W, the gap in r²SCAN is typically 0 to 15% below the measured edge of absorption, by our tests."], "caution": "Some of these results are doubtful; see the notes after them.", "structure": {"cell": {"a": 9.614, "b": 8.52, "c": 8.169, "beta": 95.06}, "sites": [["Rb", "4g", 0, 0.234, 0], ["Rb", "4i", 0.3382, 0, 0.2608], ["Ta", "4h", 0, 0.1894, 0.5], ["Ta", "4i", 0.2604, 0, 0.6959], ["O", "4i", 0.1227, 0, 0.448], ["O", "4i", 0.3315, 0, 0.909], ["O", "8j", 0.1135, 0.34, 0.3977], ["O", "8j", 0.1197, 0.1672, 0.7111]], "relaxed_in": "r²SCAN", "starting_structure": "a measured one from the Crystallography Open Database"}, "values": {"host_band_gap_eV": 5.13, "stable_charges": [2, 1, 0, -2], "transition_levels": [{"charges": "+2/+1", "above_valence_band_eV": 0.58, "below_conduction_band_eV": 4.55}, {"charges": "+1/0", "above_valence_band_eV": 1.18, "below_conduction_band_eV": 3.95}, {"charges": "0/-2", "above_valence_band_eV": 2.94, "below_conduction_band_eV": 2.19}]}, "ground_state": {"method": "r²SCAN", "program": "our DFT code", "energy_above_hull_meV_per_atom": 0, "magnetic_order": "none"}, "notes_on_the_results": {"notes": ["VASP then ran HSE06 on five of the defect's structures and on the perfect cell, with the atoms held. Those are the states that were stable in r²SCAN or might become so, and the hybrid hasn't tested any other charge. The valence-band top is the perfect cell's highest level, moved by r²SCAN's step from its k-point to the true top, and the gap of 5.1 eV is HSE06's by our DFT code. These values leave out spin–orbit coupling, which narrows the ground state's gap by 0.03 eV.", "As the Fermi level rises through the gap, the defect's charge goes from +2 to +1, then 0, then −2. (+2/+1) lies 0.58 eV above the valence-band top and 4.55 eV below the conduction-band bottom. (+1/0) lies 1.18 eV above the valence-band top and 3.95 eV below the conduction-band bottom. (0/−2) lies 2.94 eV above the valence-band top and 2.19 eV below the conduction-band bottom. It takes more than one electron at once (negative U), and there the charge −1 lies 0.26 eV higher.", "Counting from the valence-band top, the study from r²SCAN's energies, in the same gap, has (+2/+1) at 0.51 eV; (+1/0) at 1.09 eV; (0/−2) at 2.79 eV.", "At a charge of −2, it has 1 Ta at 1.86 Å and 3 Rb at 2.67 to 2.74 Å, and one O atom has moved 0.9 Å away from it. At a charge of 0, it has 1 O at 1.51 Å, and one O atom has moved 0.8 Å away from it. At a charge of +1, with one unpaired electron and 96% of the atoms' spin on two O, it has 1 O at 1.36 Å, and one Rb atom has moved 0.8 Å away from it. At a charge of +2, it has 2 O at 1.45 to 1.49 Å.", "At a charge of +1, HSE06 leaves a force of 1.7 eV/Å, net of any in the perfect cell, on an atom, so that state might gain up to some tenths of an eV by relaxing.", "In the study in r²SCAN, the last hole at a charge of +2 is bound hardly more deeply, if at all, than one that traps itself in the perfect crystal, which gains 0.85 eV with its self-interaction avoided. So it may belong or pass to the host, and that charge may not be stable. In such a compound of Ta, HSE06's gap may be too wide as well as too narrow, and the levels' depths err with it."], "on_the_method": {"known_error": "This sort of defect wasn't checked systematically, but donors' levels deeper than 0.1 eV were 0.3 eV from measured ones on average, and anion vacancies' 0.5 eV."}}, "run_times": {"this_property": ["Our DFT code, r²SCAN single point (20 atoms, 32 k-points): 14 s on 4 vCPUs (Intel Xeon 6975P-C).", "Our DFT code, HSE06 single point with band energies (20 atoms, 18 k-points, bands at 4 k-points): 80 s on 16 vCPUs (AMD EPYC).", "Our DFT code, r²SCAN single point with band energies (20 atoms, 75 k-points, bands at 4 k-points): 17 s on 4 vCPUs (Intel Xeon Platinum 8488C).", "Our DFT code, r²SCAN DFPT Γ-point phonons, permittivity and Born charges with their ground state (20 atoms, 32 k-points, further k-points of its own for the field's response): 31 s on 16 vCPUs (AMD EPYC).", "pydefect, finite-size charge corrections, 21 runs: 2 to 3 s each on 4 vCPUs, summing to 52 s.", "Its runs, timed or not, include those on the perfect crystal, and the semilocal search for the defect's structures."]}}